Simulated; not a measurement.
{"formula": "C18H14Cl2PdS2", "space_group": "P-1", "property": "electric field gradients and quadrupole couplings", "method": {"name": "r²SCAN+rVV10", "program": "dft", "known_error": "In our tests on 74 crystals, 83 quadrupole couplings of various elements lay typically 10% from the measured ones, and within 25% four times in five, though small ones can be far off."}, "notes": ["The gradients are for atoms at rest. Vzz is the tensor's principal value of largest size. A coupling is the size of eQVzz/h, for the isotope's tabulated quadrupole moment Q (Stone, IAEA, INDC(NDS)-0833, 2021). A site's number counts its element's sites in the structure's order.", "Our tests had no ²H. Where water or a CH₃, NH₃ or NH₄ group turns, a measured coupling is an average, and can be far smaller.", "The remaining notes are on the crystal's structure and ground state.", "In a crystal of molecules, the gap in r²SCAN+rVV10 was typically 35 to 45% narrower than by G₀W₀ in our tests."], "structure": {"cell": {"a": 9.773, "b": 10.174, "c": 10.493, "alpha": 76.73, "beta": 62.38, "gamma": 67.93}, "sites": [["Pd", "2i", 0.1588, 0.3529, 0.4862], ["C", "2i", 0.1258, 0.2447, 0.1065], ["C", "2i", 0.1527, 0.3131, 0.9702], ["C", "2i", 0.1576, 0.2923, 0.2008], ["C", "2i", 0.1945, 0.9402, 0.3458], ["C", "2i", 0.2059, 0.4315, 0.9304], ["C", "2i", 0.2033, 0.8747, 0.8541], ["C", "2i", 0.2195, 0.4057, 0.1571], ["C", "2i", 0.2402, 0.4782, 0.0233], ["C", "2i", 0.2425, 0.0444, 0.3647], ["C", "2i", 0.2738, 0.7898, 0.739], ["C", "2i", 0.2855, 0.8579, 0.9379], ["C", "2i", 0.2974, 0.8009, 0.3323], ["C", "2i", 0.3908, 0.0111, 0.372], ["C", "2i", 0.4267, 0.6899, 0.7063], ["C", "2i", 0.4398, 0.7598, 0.9056], ["C", "2i", 0.4456, 0.7666, 0.3392], ["C", "2i", 0.4898, 0.3224, 0.2116], ["C", "2i", 0.4926, 0.8713, 0.3585], ["H", "2i", 0.0771, 0.1566, 0.1408], ["H", "2i", 0.0771, 0.966, 0.3441], ["H", "2i", 0.0861, 0.9555, 0.8767], ["H", "2i", 0.1264, 0.2778, 0.8962], ["H", "2i", 0.219, 0.4879, 0.8266], ["H", "2i", 0.2117, 0.8014, 0.6721], ["H", "2i", 0.2312, 0.9217, 0.0292], ["H", "2i", 0.2584, 0.72, 0.3199], ["H", "2i", 0.283, 0.5695, 0.9932], ["H", "2i", 0.3911, 0.1562, 0.6368], ["H", "2i", 0.4256, 0.0929, 0.3887], ["H", "2i", 0.4828, 0.6253, 0.6153], ["H", "2i", 0.4756, 0.3425, 0.6676], ["H", "2i", 0.5029, 0.7496, 0.9708], ["S", "2i", 0.1007, 0.2199, 0.3834], ["S", "2i", 0.2889, 0.4501, 0.2654], ["Cl", "2i", 0.0377, 0.2366, 0.7081], ["Cl", "2i", 0.2194, 0.495, 0.585]], "relaxed_in": "r²SCAN+rVV10", "starting_structure": "a measured one from the Crystallography Open Database"}, "values": {"sites": {"Pd": {"Vzz_1e21_V_per_m2": null}, "C1": {"Vzz_1e21_V_per_m2": 2.69, "asymmetry": 0.25}, "C2": {"Vzz_1e21_V_per_m2": 3.56, "asymmetry": 0.16}, "C3": {"Vzz_1e21_V_per_m2": -2.45, "asymmetry": 0.16}, "C4": {"Vzz_1e21_V_per_m2": 2.89, "asymmetry": 0.23}, "C5": {"Vzz_1e21_V_per_m2": 3.43, "asymmetry": 0.13}, "C6": {"Vzz_1e21_V_per_m2": 3.09, "asymmetry": 0.11}, "C7": {"Vzz_1e21_V_per_m2": -2.32, "asymmetry": 0.39}, "C8": {"Vzz_1e21_V_per_m2": 3.07, "asymmetry": 0.27}, "C9": {"Vzz_1e21_V_per_m2": -2.66, "asymmetry": 0.37}, "C10": {"Vzz_1e21_V_per_m2": 3.14, "asymmetry": 0.08}, "C11": {"Vzz_1e21_V_per_m2": 3.04, "asymmetry": 0.14}, "C12": {"Vzz_1e21_V_per_m2": 3.32, "asymmetry": 0.11}, "C13": {"Vzz_1e21_V_per_m2": 2.9, "asymmetry": 0.24}, "C14": {"Vzz_1e21_V_per_m2": 2.81, "asymmetry": 0.3}, "C15": {"Vzz_1e21_V_per_m2": 2.61, "asymmetry": 0.29}, "C16": {"Vzz_1e21_V_per_m2": 3.44, "asymmetry": 0.03}, "C17": {"Vzz_1e21_V_per_m2": -2.78, "asymmetry": 0.18}, "C18": {"Vzz_1e21_V_per_m2": 3.17, "asymmetry": 0.08}, "H1": {"Vzz_1e21_V_per_m2": 2.91, "asymmetry": 0.07, "isotope": "2H", "quadrupole_coupling_size_MHz": 0.201, "highest_NQR_line_MHz": 0.154}, "H2": {"Vzz_1e21_V_per_m2": 2.83, "asymmetry": 0.05, "isotope": "2H", "quadrupole_coupling_size_MHz": 0.196, "highest_NQR_line_MHz": 0.149}, "H3": {"Vzz_1e21_V_per_m2": 2.89, "asymmetry": 0.07, "isotope": "2H", "quadrupole_coupling_size_MHz": 0.2, "highest_NQR_line_MHz": 0.153}, "H4": {"Vzz_1e21_V_per_m2": 2.72, "asymmetry": 0.05, "isotope": "2H", "quadrupole_coupling_size_MHz": 0.188, "highest_NQR_line_MHz": 0.144}, "H5": {"Vzz_1e21_V_per_m2": 2.81, "asymmetry": 0.04, "isotope": "2H", "quadrupole_coupling_size_MHz": 0.194, "highest_NQR_line_MHz": 0.147}, "H6": {"Vzz_1e21_V_per_m2": 2.84, "asymmetry": 0.06, "isotope": "2H", "quadrupole_coupling_size_MHz": 0.196, "highest_NQR_line_MHz": 0.15}, "H7": {"Vzz_1e21_V_per_m2": 2.9, "asymmetry": 0.07, "isotope": "2H", "quadrupole_coupling_size_MHz": 0.2, "highest_NQR_line_MHz": 0.154}, "H8": {"Vzz_1e21_V_per_m2": 2.85, "asymmetry": 0.05, "isotope": "2H", "quadrupole_coupling_size_MHz": 0.197, "highest_NQR_line_MHz": 0.15}, "H9": {"Vzz_1e21_V_per_m2": 2.84, "asymmetry": 0.07, "isotope": "2H", "quadrupole_coupling_size_MHz": 0.196, "highest_NQR_line_MHz": 0.151}, "H10": {"Vzz_1e21_V_per_m2": 2.79, "asymmetry": 0.05, "isotope": "2H", "quadrupole_coupling_size_MHz": 0.193, "highest_NQR_line_MHz": 0.147}, "H11": {"Vzz_1e21_V_per_m2": 2.86, "asymmetry": 0.06, "isotope": "2H", "quadrupole_coupling_size_MHz": 0.197, "highest_NQR_line_MHz": 0.151}, "H12": {"Vzz_1e21_V_per_m2": 2.76, "asymmetry": 0.07, "isotope": "2H", "quadrupole_coupling_size_MHz": 0.191, "highest_NQR_line_MHz": 0.146}, "H13": {"Vzz_1e21_V_per_m2": 2.87, "asymmetry": 0.04, "isotope": "2H", "quadrupole_coupling_size_MHz": 0.198, "highest_NQR_line_MHz": 0.151}, "H14": {"Vzz_1e21_V_per_m2": 2.86, "asymmetry": 0.07, "isotope": "2H", "quadrupole_coupling_size_MHz": 0.198, "highest_NQR_line_MHz": 0.152}, "S1": {"Vzz_1e21_V_per_m2": -18.7, "asymmetry": 0.58, "isotope": "33S", "quadrupole_coupling_size_MHz": 31.4, "highest_NQR_line_MHz": 16.6}, "S2": {"Vzz_1e21_V_per_m2": -17.0, "asymmetry": 0.71, "isotope": "33S", "quadrupole_coupling_size_MHz": 28.6, "highest_NQR_line_MHz": 15.5}, "Cl1": {"Vzz_1e21_V_per_m2": 18.8, "asymmetry": 0.12, "Vzz_axis": "towards a neighbouring Pd", "isotope": "35Cl", "quadrupole_coupling_size_MHz": 37.1, "highest_NQR_line_MHz": 18.6}, "Cl2": {"Vzz_1e21_V_per_m2": 18.8, "asymmetry": 0.2, "Vzz_axis": "towards a neighbouring Pd", "isotope": "35Cl", "quadrupole_coupling_size_MHz": 37.1, "highest_NQR_line_MHz": 18.7}}}, "ground_state": {"method": "r²SCAN+rVV10", "program": "dft", "energy_above_hull_meV_per_atom": 158, "magnetic_order": "none"}, "notes_on_the_results": {"notes": ["In 10²¹ V/m², Vzz comes out as −9.21 (asymmetry 0.20) at Pd. That isn't given as a value, since it's what is left of large parts that cancel, on which our codes have disagreed.", "By Löwdin's projections, Cl1's p orbital along the axis of Vzz holds 1.64 electrons, and the two across it 1.95 each on average; Cl2's p orbital along the axis of Vzz holds 1.65 electrons, and the two across it 1.95 each on average. These counts move charge from anions to cations, so they compare only between sites with like neighbours, and to about 0.03 electron. In our tests such counts followed large changes of a gradient, but not always those of about 10%."]}, "run_times": {"this_property": ["r²SCAN+rVV10 single point with electric field gradients (74 atoms, 4×4×4 k-mesh): 76 s on 16 vCPUs (Intel Xeon).", "r²SCAN+rVV10 single point (74 atoms, 4×4×4 k-mesh): 2.0 min on 16 vCPUs (Intel Xeon).", "Together these used 53 vCPU-minutes."]}}